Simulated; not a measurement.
{"formula": "PdSn(BO3)2", "space_group": "P-1", "property": "band gap", "method": {"name": "HSE06, without phonons or spin–orbit coupling, but for the values that name the coupling", "program": "dft", "known_error": "We have no test on such crystals, and in our tests on nine compounds of Pd, Pt or Ir without moments, none an oxide, fluoride or chloride, HSE06 missed the measured gap by 0.3 eV on average, either way."}, "notes": ["If this gap lies between the filled and the empty d levels of Pd, excitations within that shell can absorb light far below it.", "HSE06's band edges were sought on its k-mesh, at points where the ground state's bands lie at or near their edges, and where its own levels pointed to a narrower gap. So a place that symmetry doesn't fix is usually taken from those bands, and is only rough.", "The change that spin–orbit coupling makes to the gap is from HSE06 made self-consistent with it.", "Coordinates of k are in the reciprocal axes of the conventional cell."], "structure": {"cell": {"a": 4.723, "b": 4.782, "c": 5.529, "alpha": 87.88, "beta": 69.9, "gamma": 64.75}, "sites": [["Pd", "1a", 0, 0, 0], ["Sn", "1g", 0, 0.5, 0.5], ["B", "2i", 0.4534, 0.8046, 0.2671], ["O", "2i", 0.2033, 0.0855, 0.2459], ["O", "2i", 0.2438, 0.2128, 0.736], ["O", "2i", 0.4099, 0.5434, 0.2913]], "relaxed_in": "r²SCAN", "starting_structure": "a calculated one from the Alexandria database"}, "values": {"band_gap_eV": 3.08, "gap_type": "indirect", "valence_top_at": "zone-boundary point k = (0, 0.5, −0.5)", "conduction_bottom_at": "near k = (0.23, 0.35, 0.53)", "least_direct_gap_eV": 3.15, "least_direct_gap_at": "near k = (0.18, 0.4, −0.46)", "band_gap_with_spin_orbit_eV": 3.08, "least_direct_gap_with_spin_orbit_eV": 3.14}, "ground_state": {"method": "r²SCAN", "program": "dft", "energy_above_hull_meV_per_atom": 86, "band_gap_eV": 1.37, "band_gap_with_spin_orbit_eV": 1.36, "magnetic_order": "none"}, "run_times": {"this_property": ["HSE06 single point with band energies, 2 runs (10 atoms): 10 s (48 k-points, bands at 3 k-points) and 19 s (180 k-points, bands at 7 k-points) on 16 vCPUs (AMD EPYC).", "HSE06+SOC single point with band energies (10 atoms, 48 k-points, bands at 3 k-points): 46 s on 16 vCPUs (AMD EPYC).", "Together these used 20 vCPU-minutes."]}}